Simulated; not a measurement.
{"formula": "V12ZnSn3", "space_group": "Pmmm", "property": "magnetic ground state among collinear orders", "method": {"name": "r²SCAN", "program": "dft", "known_error": "On metals of V to Ni other than oxides and halides in our tests, it told rightly whether a magnet has a net moment or is an antiferromagnet in 82 of 96, made strong magnets' net moments 14% too large on average, and gave moments to 13 of 22 that have no magnetic order. Its competing phases and elements may have used any of our builds. Put on one zero, their energies agreed within 0.13 meV per atom in nine of ten, but about one magnetic run in fifty ended in another state."}, "notes": ["The moments are spins alone, and a site's is that within a sphere whose radius is about 0.4 of its atom's shortest bond.", "A label such as V1 counts that element's sites, in the structure's order.", "The values with spin–orbit coupling rest on a further run, with no atom moved and the spins started along c. All the others leave it out.", "Plain r²SCAN's moments in the antiferromagnetic metals that we tested were about right where the measured ones are large, but 1 to 2 μB too high where those are about 2 μB or less. Plain r²SCAN also gives moments, small or large, to many metals that have no magnetic order."], "caution": "Some of these results are doubtful; see the notes after them.", "structure": {"cell": {"a": 4.981, "b": 4.973, "c": 9.952}, "sites": [["V", "2m", 0, 0.2595, 0], ["V", "2n", 0, 0.2481, 0.5], ["V", "2s", 0.5, 0, 0.1206], ["V", "2s", 0.5, 0, 0.3731], ["V", "4x", 0.2537, 0.5, 0.2414], ["Zn", "1f", 0.5, 0.5, 0], ["Sn", "1h", 0.5, 0.5, 0.5], ["Sn", "2q", 0, 0, 0.2489]], "relaxed_in": "r²SCAN", "starting_structure": "a calculated one from the Alexandria database"}, "values": {"magnetic_order": "antiferromagnetic", "kind_of_order_is_decided_in_this_method": true, "net_moment_μB_per_formula_unit": 0.0, "site_moments_μB": {"V1": [1.39, -1.39], "V2": [1.48, -1.48], "V3": [1.4, -1.4], "V4": [1.49, -1.49], "V5": [1.48, -1.48, 1.42, -1.42]}, "with_spin_orbit": {"sizes_of_spin_moments_μB": {"V": {"from": 1.38, "to": 1.49}}}, "without_it_on_the_same_k_points": {"sizes_of_spin_moments_μB": {"V": {"from": 1.38, "to": 1.49}}}, "list_of_orders": [{"order": "the ground state's order (spins opposed in all of the V1–V1 pairs at 2.39 Å, all of the V5–V5 pairs at 2.45 Å, all of the V3–V4 pairs at 2.51 Å and half of the V1–V5 pairs at 2.97 Å)", "energy_meV_per_magnetic_atom": -73}, {"order": "spins opposed in all of the V1–V1 pairs at 2.39 Å, none of the V5–V5 pairs at 2.45 Å, all of the V3–V4 pairs at 2.51 Å and half of the V1–V5 pairs at 2.97 Å", "energy_meV_per_magnetic_atom": -50}, {"order": "spins opposed in none of the V1–V1 pairs at 2.39 Å, none of the V5–V5 pairs at 2.45 Å, all of the V3–V4 pairs at 2.51 Å and all of the V1–V5 pairs at 2.97 Å (0.3 to 1.1 μB on V)", "energy_meV_per_magnetic_atom": -11.1}, {"order": "parallel spins (0.3 to 0.6 μB on only 2/3 of the V)", "energy_meV_per_magnetic_atom": 0}]}, "ground_state": {"method": "r²SCAN", "program": "dft", "energy_above_hull_meV_per_atom": 21}, "notes_on_the_results": {"notes": ["By their coarse meshes of k-points, the list's energies can be several meV off.", "Spins are opposed in all of the V1–V1 pairs at 2.39 Å and in all of the V3–V3 pairs at 2.40 Å.", "This is the lowest state found from 66 collinear starts. The list's distances and energies, per V, are from rougher runs with fewer k-points, on one structure close to the final one. With the two compared states relaxed and with the full k-points, this state lies 53 meV per V below parallel spins. The list leaves out further states, from −3.5 up.", "In its magnetic order, a distortion strains the crystal by up to 0.6% and shifts atoms by up to 0.06 Å, which is averaged out in the structure that is given."]}}